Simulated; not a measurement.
{"formula": "RbCuFe2Br8", "space_group": "C2/m", "property": "altermagnetism and spin splitting", "method": {"name": "r²SCAN+U+rVV10 (U = 2.5 eV on Fe)", "program": "dft", "known_error": "Its classing of a given order agreed with a second analysis for all 137 antiferromagnets in our tests, so it is as sure as the calculated order and structure."}, "notes": ["These values belong to the calculated collinear order, which may well not be the real one, and another order would have others.", "The remaining notes are on the crystal's structure and ground state.", "r²SCAN binds monovalent Cu in halides too weakly against divalent Cu and the metal, by 0.3 to 0.5 eV for each Cu atom in our tests against measurement. So it makes the real CuCl, CuBr and CuI unstable, and halides with less Cu too stable.", "In our tests on five chlorides and bromides, the gap in r²SCAN with a U was up to 1.5 eV too narrow.", "r²SCAN+U+rVV10 can choose the wrong magnetic order, or give one to a crystal that really has none."], "values": {"is_altermagnet": false, "largest_spin_moment_within_a_sphere_μB": 3.84}, "structure": {"cell": {"a": 10.574, "b": 7.488, "c": 9.572, "beta": 99.79}, "sites": [["Rb", "2a", 0, 0, 0], ["Cu", "2c", 0, 0, 0.5], ["Fe", "4i", 0.3929, 0, 0.7112], ["Br", "4i", 0.2385, 0, 0.5019], ["Br", "4i", 0.3177, 0, 0.9288], ["Br", "8j", 0.0294, 0.2486, 0.7042]], "relaxed_in": "r²SCAN+U+rVV10 (U = 2.5 eV on Fe)", "starting_structure": "a calculated one from the Alexandria database"}, "ground_state": {"method": "r²SCAN+U+rVV10", "program": "dft", "energy_above_hull_meV_per_atom": 76, "magnetic_order": "antiferromagnetic"}, "notes_on_the_results": {"notes": ["In the calculated order, spins are parallel out to 5.61 Å, and opposed in all of the Fe–Fe pairs at 5.94 Å and in all at 6.48 Å. The real crystal's pattern can be another.", "It isn't an altermagnet, since a translation takes one spin's atoms to the other's, which makes the two spins' bands the same at every k-point. None of the orders that were searched is one."]}}